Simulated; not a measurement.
{"formula": "Mn3B4", "space_group": "Immm", "property": "magnetic ground state among collinear orders", "method": {"name": "r²SCAN", "program": "dft", "known_error": "On metals of V to Ni other than oxides and halides in our tests, it told rightly whether a magnet has a net moment or is an antiferromagnet in 82 of 96, made strong magnets' net moments 14% too large on average, and gave moments to 13 of 22 that have no magnetic order. Its competing phases and elements may have used one too. Put on one zero, their energies agreed within 0.13 meV per atom in nine of ten, but about one magnetic run in fifty ended in another state."}, "notes": ["The moments are spins alone, and a site's is that within a sphere whose radius is about 0.4 of its atom's shortest bond.", "A label such as Mn1 counts that element's sites, in the structure's order.", "The polarisation is averaged over about 0.1 eV.", "Moments that are too large can reverse the polarisation's sign, as they do in iron.", "In our tests r²SCAN made most magnetic metals' net moments too large, a few by over half. A weak moment can be several times too large, and even a large one may not be real."], "caution": "Some of these results are doubtful; see the notes after them.", "structure": {"cell": {"a": 2.943, "b": 3.004, "c": 12.876}, "sites": [["Mn", "2a", 0, 0, 0], ["Mn", "4j", 0.5, 0, 0.1874], ["B", "4i", 0, 0, 0.4334], ["B", "4j", 0.5, 0, 0.3585]], "relaxed_in": "r²SCAN", "starting_structure": "a calculated one from the Materials Project"}, "values": {"magnetic_order": "ferromagnetic", "kind_of_order_is_decided_in_this_method": true, "net_moment_μB_per_formula_unit": 7.04, "magnetisation_T": 1.44, "site_moments_μB": {"Mn1": 2.45, "Mn2": 2.34, "B1": -0.04, "B2": -0.09}, "spin_polarisation_at_fermi_level_percent": 14, "list_of_orders": [{"order": "parallel spins", "energy_meV_per_magnetic_atom": 0}, {"order": "spins opposed in none of the Mn2–Mn2 pairs at 2.65 Å and half of the Mn1–Mn2 pairs at 2.83 Å", "energy_meV_per_magnetic_atom": 38}, {"order": "spins opposed in none of the Mn2–Mn2 pairs at 2.65 Å and all of the Mn1–Mn2 pairs at 2.83 Å", "energy_meV_per_magnetic_atom": 49}, {"order": "spins opposed in all of the Mn2–Mn2 pairs at 2.65 Å and all of the Mn1–Mn2 pairs at 2.83 Å", "energy_meV_per_magnetic_atom": 144}]}, "measured": ["The measured magnetic order is antiferromagnetic, collinear, by neutron diffraction (Neov and Legrand, Physica Status Solidi (b), 1972).", "The measured ordered moment of its Mn atoms is 2.92 μB, the larger of two Mn sites' saturated moments, by neutron diffraction (Neov and Legrand, Physica Status Solidi (b), 1972).", "A real order can be non-collinear, or repeat over a longer distance than any of the few arrangements that are calculated.", "An ordered moment that is measured by neutrons includes the orbital part, and in an antiferromagnet is lowered by zero-point fluctuations of the spins, while a calculated one is the spin within a sphere."], "ground_state": {"method": "r²SCAN", "program": "dft", "energy_above_hull_meV_per_atom": 20}, "notes_on_the_results": {"notes": ["By their coarse meshes of k-points, the list's energies can be several meV off.", "This is the lowest state found from 19 collinear starts. The list's distances and energies, per Mn, are from rougher runs with fewer k-points, on the structure relaxed from parallel spins. With the two compared states relaxed and with the full k-points, the best other state lies 34 meV per Mn higher. The list leaves out further states, from +71 up."]}}